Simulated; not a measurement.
{"formula": "Ba2YMoO6", "space_group": "P2_1/c", "property": "orbital make-up of the electronic states", "method": {"name": "r²SCAN+U (U = 2.7 eV on Mo), with Löwdin's projections of the states", "program": "our DFT code", "known_error": "In our tests on eleven compounds of Cr to Ni, VASP's U, which acts on other orbitals than our DFT code's, gave the d states 1 to 9 points more of the valence edge, in one made the lowest empty state another band's, and moved the d states' centre up by up to 0.4 eV and the anion's p down by up to 0.6 in the five where those were compared, while another choice of orbitals often changes a share by 10 to 60% of itself."}, "notes": ["Our DFT code projects the states on free atoms' orbitals, made orthogonal by Löwdin's method, and our own script averages over energy, so counts and shares are approximate.", "A shell's centre is the mean energy of the middle 80% of its filled states, over all its element's atoms, and its marks are the means around their 10% and 90% points. Its count includes its share of the bonds, so a formally empty shell has one too.", "What a shell has below the lowest energy that is counted, as in the 2s bands of N, O and F, is left out, so its count can be short.", "Energies are from the valence-band top, and states are counted down to −12 eV, or −17 for Ba 5p. A shell may have gaps between its marks, so its centre is a mean and needn't be a level. Weight in a distant band can pull a mark far out, and the centre too.", "The U lowers the filled states of the shell that it acts on and raises the empty ones, so these figures depend on its size.", "The shares of the highest filled and the lowest empty state are means over any states that are degenerate with them. Those within 0.3 eV can differ, since a flatter band nearby can outweigh that state.", "The rest of the states lies in shells that aren't named, such as most elements' outer s, or in no orbital, as between the atoms. Most metals' empty p shells aren't projected on, so their neighbours' counts and shares take in part of that weight.", "The empty d shell of Ba is projected on for the shares, and not for the counts.", "The d shells of Ba and Y are wide enough to take in part of the neighbours' states, so their weight in the filled states can be too high.", "These states are calculated without spin–orbit coupling, which would split Ba 5p.", "The remaining notes are on the crystal's structure and ground state.", "The crystal's structure is within 0.1 Å of space group C2/m.", "The gap in r²SCAN+U may be too narrow, but a U on Mo or W can also open a gap in a crystal that is really a metal.", "r²SCAN+U can choose the wrong magnetic order, or give one to a crystal that really has none.", "A U can give moments to a compound with one d electron that really has none, as it does the metal SrVO₃, and VO₂, whose ions really pair."], "caution": "The crystal's structure or ground state is in some doubt; see the notes after the results.", "structure": {"cell": {"a": 5.938, "b": 5.929, "c": 10.334, "beta": 125.05}, "sites": [["Ba", "4e", 0.2504, -0.0001, 0.7501], ["Y", "2a", 0, 0, 0], ["Mo", "2d", 0.5, 0, 0.5], ["O", "4e", 0.2522, 0.2384, 0.4903], ["O", "4e", 0.2623, 0.771, 0.4912], ["O", "4e", 0.2812, -0.0005, 0.2626]], "relaxed_in": "r²SCAN+U (U = 2.7 eV on Mo)", "starting_structure": "a guess, made by putting other elements into a known structure and scaling its cell"}, "values": {"filled_shells": {"Ba 5p": {"electrons_per_atom": 5.9, "centre_eV": -12.43, "lower_mark_eV": -12.6, "upper_mark_eV": -11.7}, "Y 4d": {"electrons_per_atom": 1.3, "centre_eV": -3.9, "lower_mark_eV": -5.7, "upper_mark_eV": -2.3}, "Mo 4d": {"electrons_per_atom": 3.4, "centre_eV": -4.89, "lower_mark_eV": -6.0, "upper_mark_eV": -1.0}, "O 2p": {"electrons_per_atom": 5.0, "centre_eV": -3.43, "lower_mark_eV": -5.4, "upper_mark_eV": -2.1}}, "shares_within_0.3_eV_of_the_valence_band_top_percent": {"Mo 4d": 47, "O 2p": 41, "Ba 5d": 4, "Y 4d": 4, "the rest": 4}, "shares_within_0.3_eV_of_the_conduction_band_bottom_percent": {"Mo 4d": 64, "O 2p": 14, "Y 4d": 14, "Ba 5d": 6, "the rest": 3}, "shares_of_the_highest_filled_state_percent": {"O 2p": 48, "Mo 4d": 43, "Y 4d": 3, "Ba 5d": 1, "the rest": 3}, "shares_of_the_lowest_empty_state_percent": {"Mo 4d": 68, "Y 4d": 15, "O 2p": 8, "Ba 5d": 7, "the rest": 2}, "other_spins_edge_below_the_valence_band_top_eV": 1.68, "other_spins_edge_above_the_conduction_band_bottom_eV": 0.53, "top_and_bottom_have_opposite_spins": false}, "ground_state": {"method": "r²SCAN+U", "program": "our DFT code", "energy_above_hull_meV_per_atom": 0, "magnetic_order": "ferromagnetic"}, "notes_on_the_results": {"notes": ["The highest energy at which Ba 5p holds most of the states is −12.21 eV, and the next band begins 5.75 eV above that.", "The remaining notes are on the crystal's structure and ground state.", "The electrons with a U may settle in several states, and this is the lowest that a search found in this cell."]}, "run_times": {"this_property": ["Our DFT code, r²SCAN+U single point with density of states, 2 runs (20 atoms, 100 k-points, 700-point k-mesh for the density of states, spin-polarised): 3.4 to 3.6 min each on 16 vCPUs (Intel Xeon).", "Of these, the runs added for the analysis of the shells (methods run: r²SCAN+U) used 58 vCPU-minutes.", "Of these, the runs added for the analysis of the band edges (methods run: r²SCAN+U) used 55 vCPU-minutes.", "A calculation may also rest on runs that weren't added for it."]}}